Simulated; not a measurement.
{"fragment": "CH2N", "formula": "CH2N", "face": "NiSi(111)", "about": "Part of a network of reactions for the thermal atomic layer deposition of NiSi on itself. The slab was cut from the crystal at rev-vdW-DF2's lattice (a = 5.156, b = 3.364, c = 5.600 Å), and is 8.2 Å thick, with its lowest 57% of atoms held and Ni and Si outermost. In rev-vdW-DF2 it had the lowest surface energy, by only 1 to 3%, of 39 endings of 9 low-index faces that aren't polar, each in its smallest cell, at chemical potentials midway between those of the film's equilibria with its two neighbouring solids. In rev-vdW-DF2's tests of this slab with Cl, CO and an adatom, a finer k-mesh than the energies' moved an energy of adsorption by up to 0.01 eV (0.8%), a wider cell (where the site was the same) by 0.009 eV (0.7%), and more held layers by 0.03 eV (2.3%), where the percentages are of those energies' mean size.", "method": "Plane-wave PAW DFT. rev-vdW-DF2 made the structures and vibrations, from starts that learned potentials proposed, and r²SCAN+rVV10, optB88-vdW and RPBE are single points on those structures. optB88-vdW is close kin to rev-vdW-DF2, so their agreement shows little, and RPBE has no dispersion, so it binds large fragments too weakly. A star marks what is adsorbed. Each fragment is alone in its cell on a clean face, where a film that grows is crowded and rough. Energies are electronic, with no zero-point energy unless they say so. The slab is Ni42Si48, with its lowest 51 atoms held, in a cell of 1.16 nm² by 22.5 Å, with a dipole correction. Its k-mesh is 2×2 shifted for structures and 3×3 shifted for energies, which are extrapolated from a Gaussian smearing of 0.2 eV. Each energy had a search for lower electronic states. rev-vdW-DF2's also tested for a magnet, and the other methods have spin only where it found one. Free molecules and solids were relaxed in rev-vdW-DF2 too, in cells and meshes of their own, and each method has one cutoff for them and the slab. Atoms count as bonded within 1.22 times the sum of their covalent radii plus 0.1 Å, and hollows of different stacking aren't told apart. Wavenumbers are with the slab held still, so by the reduced mass the stretch of a bond to one of its atoms is too low, by up to about half where that atom is much the lighter.", "search": "The learned potential PET-MAD relaxed 40 starts, which were made by docking it at random sites. It then tried 16 changes to the lowest. Another learned potential relaxed 96 more starts. DFT relaxed 3 of the proposed structures.", "known_errors": ["Against 9 binding energies of H, O and small molecules on Ru, Rh and Ir, derived from measurements, the mean absolute error was 0.33 eV (29% of the mean size) in rev-vdW-DF2, 0.49 (43%) in r²SCAN+rVV10, 0.33 (29%) in optB88-vdW and 0.29 (25%) in RPBE. In rev-vdW-DF2, all of them were too strong. RPBE's error is mostly that of NH₃ and two alkanes, which it binds too weakly or not at all. In rev-vdW-DF2, 7 differences between them of over 0.2 eV (0.61 on average) were 25% off, and 100% had the right sign. So rev-vdW-DF2 missed our pass mark (0.2 eV and 25%, with differences under 50% off and 85% right in sign). Trends between faces are barely tested. No measured case had a halogen, a precursor or a large ligand, or was on Mo or a compound.", "A random 75 early fragments were searched again, about three times as hard and from another seed. In rev-vdW-DF2 that found a state over 0.1 eV lower (3% of a mean formation energy) in 6 of them, by at most 0.8 eV. The larger ones among them had had about 50 to 65 starts on PET-MAD, where later ones have 112."], "formation_energy_eV": {"reaction": "CH4(g) + NH3(g) → CH2N* + 2.5 H2(g)", "rev-vdW-DF2": 0.53, "r²SCAN+rVV10": 0.56, "optB88-vdW": 0.47, "RPBE": 1.25, "range": "0.78 eV, 111% of their mean size (0.09 eV without RPBE)", "signs": "agree"}, "in_rev-vdW-DF2": {"bonded": "C to 1 Si; N to 2 Si", "bonds_to_the_slab_Å": {"C1–Si(s)": [1.98], "N4–Si(s)": [1.78, 1.84]}, "own_bonds_Å": {"C1–H2": 1.1, "C1–H3": 1.1, "C1–N4": 1.48}, "bader_charge_e": -1.93, "bader_charges_e": {"C1": -0.27, "H2": 0.03, "H3": 0.04, "N4": -1.73}, "work_function_eV": {"clean": 4.92, "with_it": 4.73}, "largest_move_of_a_slab_atom_Å": 0.22, "poses_and_their_eV_above_it_on_the_structures_mesh": [["C to 1 Si; N to 2 Si", 0.0], ["C to 1 Si; N to 2 Si", 0.19], ["C to 1 Si; N to 1 Ni and 2 Si", 0.23]], "structure_Å": "C1 0.00 0.00 1.52; H2 -0.49 0.87 2.00; H3 0.58 -0.55 2.28; N4 -1.01 -0.88 0.89; Si(s) 1.13 0.59 0.01; Si(s) -2.09 -0.06 -0.26; Si(s) -0.26 -2.14 -0.21"}, "run_times": ["a search for a fragment's poses with the learned potential PET-MAD (94 atoms): 259 s on 16 vCPUs (AMD EPYC).", "relaxations with a learned potential, and not DFT (94 atoms): 15 s on one shared H100.", "rev-vdW-DF2 relaxation of a slab, 4 runs (90 to 94 atoms): 40 to 108 s each on 16 vCPUs (AMD EPYC, Intel Xeon).", "rev-vdW-DF2 single point on a slab, with a search for lower electronic states, 3 runs (90 to 94 atoms): 17 to 354 s each on 16 vCPUs (AMD EPYC).", "r²SCAN+rVV10 single point on a slab, with a search for lower electronic states, 2 runs (90 to 94 atoms): 106 to 220 s each on 16 vCPUs (AMD EPYC).", "optB88-vdW single point on a slab, with a search for lower electronic states, 2 runs (90 to 94 atoms): 37 to 75 s each on 16 vCPUs (AMD EPYC).", "RPBE single point on a slab, with a search for lower electronic states, 2 runs (90 to 94 atoms): 27 to 47 s each on 16 vCPUs (AMD EPYC).", "rev-vdW-DF2 force constants of an adsorbate by finite differences in the DFT code (94 atoms): 561 s on 16 vCPUs (AMD EPYC)."]}